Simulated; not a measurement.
{"material": "A free film of anatase (I4₁/amd) TiO2 with (112) faces, 6 layers of cations thick, at its crystal's own lattice, with 1 × (O added as a peroxide) on each face of the cell", "series": ["A free film of anatase (I4₁/amd) TiO2 with (112) faces, 6 layers of cations thick, at its crystal's own lattice, with both faces ended alike. What changes is the ending."], "method": "Plane-wave PAW DFT in VASP 6.6.1, with static nuclei and a 600 eV cutoff, on a neutral periodic film of Ti12O26 with 14 Å of vacuum and a dipole correction. It was cut from the crystal's r²SCAN+rVV10 structure (indexed on a cell of 3.775, 3.775 and 9.530 Å at 90.0°, 90.0° and 90.0°), with a face of 5.338 × 5.462 Å at 90.0°. Energies are on a 2×2 k-mesh that is shifted off Γ. Levels are on a 2×2 one with Γ, which can miss a band's edge, and so are HSE06's energies, as differences from r²SCAN+rVV10's. One-shot HSE06 is HSE06's energy and levels on r²SCAN+rVV10's orbitals, without self-consistency. There is no vibrational energy, substrate or electrode. The learned potential PET-MAD, with an electrostatic term of ours, relaxed 369 arrangements of a face on 1 cut of the crystal, with the inside held, and then 39 whole films. With its steps, r²SCAN+rVV10 relaxed 1 structure. No larger cell was searched, and no other phase unless the film fell into it. Every atom was free, with no symmetry. The other functionals' values are single points on that structure and on its crystal's. By our own marks, a film keeps its phase if at most a twentieth of its middle layers' bonds break, as few are new, and as vectors they lie within 0.35 Å of the crystal's on average. A bond that moves by over 1.2 Å counts as broken.", "known_errors": ["We have no measured energy for this sort of ending.", "The crystals' ionisation energies in HSE06, one-shot or self-consistent, against 9 from photoemission on oxides and GaN: 7% off on average (our mark is 10%), and 3 are too large in size; the changes between them are 71% off (mark 50%), and 24 of 27 go the right way. This missed our marks.", "A search with twice the effort, from another seed, found a lower form, by over 0.02 J/m², in 3 of 34 films with an ending or moved ions that keep their phase. The largest gain was 0.09 J/m², or 8% of their mean surface energy.", "The records give the forms so found, but a film with no such start may have missed as much.", "In PBEsol, Quantum ESPRESSO's energies for each area differ from VASP's by 1.1% on average, in 82 of our bare films.", "On average over the 83 of our bare TiO2 films that had both, one-shot HSE06 differs from self-consistent HSE06 by 1.2% in the energy for each area, -0.04 eV (-0.4%) in the ionisation energy and +0.40 eV (+10.1%) in the gap.", "All these functionals put the anatase, brookite and α-PbO₂-type crystals under rutile, but calorimetry has the first two 27 and 7 meV per cation over it (Ranade et al., 2002), so comparisons of TiO2's phases are biased against rutile."], "thickness_at_the_crystal's_density_nm": 1.4, "r²SCAN+rVV10_phase": "Of the 36 bonds that its middle has as cut, it has broken 0, and it has made 0 new. As vectors they lie 0.07 Å from the crystal's. The coordination there is 5.9. So it keeps its phase.", "energies": {"about": "The film's energy over that of its crystal and the gases, for the area of its two faces, so it's their mean. The cell takes up 1 O2, as free molecules at 0 K.", "surface_energy_J_per_m2": {"r²SCAN+rVV10": 1.348, "r²SCAN": 1.21, "PBEsol": 0.989, "LDA": 1.052, "one-shot HSE06": 1.177, "HSE06": 1.182, "spread_as_percent_of_the_main_value": 27}, "the_compound's_usual_phase": "rutile (P4₂/mnm)", "the_film's_energy_over_that_phase's_crystal_and_the_gases_meV_per_cation": {"r²SCAN+rVV10": 404.6, "r²SCAN": 324.5, "PBEsol": 236.5, "LDA": 283.1, "one-shot HSE06": 266.5, "HSE06": 266.8}, "its_own_crystal's_part_of_that_meV_per_cation": {"r²SCAN+rVV10": -4.3, "r²SCAN": -42.5, "PBEsol": -63.4, "LDA": -35.8, "one-shot HSE06": -90.5, "HSE06": -91.7}, "coverage": "3.43 × (O added as a peroxide) per nm²", "energy_of_the_change_from_the_bare_film_eV": {"for": "each (O added as a peroxide)", "r²SCAN+rVV10": 0.305, "r²SCAN": 0.402, "PBEsol": 0.203, "LDA": -0.068, "one-shot HSE06": 0.58, "HSE06": 0.564, "methods_agree_on_the_sign": "no"}}, "r²SCAN+rVV10_stress": {"about": "The film's stress beyond its crystal's, as the mean of its two faces. It's positive where a face would shrink, and x is along the cell's first axis.", "surface_stress_N_per_m": {"xx": -0.63, "yy": -0.59, "xy": 0.0}}, "levels_eV": {"the_top's_vacuum_over_the_bottom's": {"r²SCAN+rVV10": -0.01, "r²SCAN": -0.01, "PBEsol": -0.01, "LDA": -0.01, "HSE06": -0.01}, "about_the_edges": "Against the vacuum beside each face. The film's own edges are its last filled and first empty levels, wherever in the film they lie. The crystal's edges are those of the bulk, placed by the mean potential at the middle layers' cations, so they leave out surface states and confinement.", "the_film's_own_edges": {"r²SCAN+rVV10": {"top": {"ionisation_energy": 8.04, "electron_affinity": 5.48}, "bottom": {"ionisation_energy": 8.05, "electron_affinity": 5.49}, "gap": 2.56}, "one-shot HSE06": {"top": {"ionisation_energy": 8.82, "electron_affinity": 4.66}, "bottom": {"ionisation_energy": 8.83, "electron_affinity": 4.68}, "gap": 4.16}, "HSE06": {"top": {"ionisation_energy": 8.9, "electron_affinity": 5.14}, "bottom": {"ionisation_energy": 8.91, "electron_affinity": 5.15}, "gap": 3.76}}, "the_crystal's_edges": {"r²SCAN+rVV10": {"top": {"ionisation_energy": 8.24, "electron_affinity": 5.7}, "bottom": {"ionisation_energy": 8.26, "electron_affinity": 5.72}, "gap": 2.54}, "one-shot HSE06": {"top": {"ionisation_energy": 8.95, "electron_affinity": 4.88}, "bottom": {"ionisation_energy": 8.96, "electron_affinity": 4.9}, "gap": 4.06}, "HSE06": {"top": {"ionisation_energy": 9.05, "electron_affinity": 5.37}, "bottom": {"ionisation_energy": 9.06, "electron_affinity": 5.39}, "gap": 3.68}}, "change_in_the_crystal's_ionisation_energy_from_the_bare_film_as_the_faces'_mean": {"r²SCAN+rVV10": 0.08, "one-shot HSE06": 0.08, "HSE06": 0.11, "methods_agree_on_the_sign": "yes"}}, "r²SCAN+rVV10_structure": {"about": "Coordinations are Hoppe's effective ones, with their weighted bond lengths. An anion's charge is Bader's, with its hydrogens'. A face's anions are those down to 1.2 Å under its outer layer of cations.", "space_group_within_0.05_A": "P2_1", "its_cut_leaves_two_like_faces": true, "the_crystal": {"coordination": 6.0, "bond_A": 1.945, "bader_charge_e": 2.36, "anions": ["4 O on 3 cations at 1.95 Å, -1.18 e"]}, "layers_of_cations_from_the_top": {"coordination": [5.1, 5.9, 5.9, 5.9, 5.9, 5.1], "bond_A": [1.91, 1.941, 1.945, 1.945, 1.941, 1.91], "bader_charge_e": [2.24, 2.35, 2.35, 2.35, 2.35, 2.24]}, "spacings_between_them_A": [2.272, 2.33, 2.312, 2.33, 2.272], "their_changes_from_the_crystal's_percent": [-2.4, 0.1, -0.7, 0.1, -2.4], "each_face's_anions_and_any_foreign_ones_inside": {"top": ["1 O on 2 cations at 1.84 Å, -1.04 e", "4 O on 3 cations at 1.95 Å, -1.16 e", "2 O of a peroxide on 2 cations at 2.02 Å, -0.57 e"], "bottom": ["1 O on 2 cations at 1.84 Å, -1.04 e", "4 O on 3 cations at 1.95 Å, -1.16 e", "2 O of a peroxide on 2 cations at 2.03 Å, -0.57 e"]}, "cell_A": [[5.338, 0.0, 0.0], [0.0, 5.462, 0.0], [0.0, 0.0, 28.3]], "fractional_positions": {"O": "0.8426 0.8599 0.7527; 0.7584 0.3859 0.7387; 0.0771 0.9266 0.7296; 0.9904 0.2929 0.6665; 0.7641 0.7698 0.6639; 0.4889 0.1394 0.6614; 0.2697 0.6407 0.6614; 0.2397 0.0186 0.5903; 0.5026 0.5193 0.5890; 0.0074 0.4035 0.5744; 0.7375 0.9051 0.5735; 0.0002 0.7717 0.5066; 0.7531 0.2730 0.5057; 0.2532 0.1417 0.4943; 0.5002 0.6430 0.4934; 0.2373 0.5095 0.4265; 0.5073 0.0112 0.4256; 0.0025 0.8955 0.4110; 0.7396 0.3961 0.4097; 0.7695 0.7739 0.3386; 0.9886 0.2753 0.3386; 0.2640 0.6448 0.3361; 0.4902 0.1218 0.3334; 0.5768 0.4880 0.2704; 0.2579 0.0286 0.2613; 0.3424 0.5547 0.2473", "Ti": "0.7725 0.1185 0.7045; 0.9599 0.6124 0.7025; 0.2599 0.3383 0.6237; 0.4824 0.8350 0.6227; 0.9888 0.0877 0.5409; 0.7580 0.5877 0.5408; 0.2580 0.8270 0.4592; 0.4887 0.3269 0.4591; 0.9822 0.5797 0.3773; 0.7597 0.0763 0.3763; 0.4597 0.8023 0.2975; 0.2722 0.2961 0.2955"}}, "notes_on_the_results": {"doubts": ["A triplet of the film was tried, and didn't converge."]}, "run_times": ["a crystal's r²SCAN+rVV10 relaxation in VASP, with steps from PET-MAD, 2 runs (6 atoms): 218 to 370 s each on 8 vCPUs (AMD EPYC, Intel Xeon).", "a search of the faces with the learned potential PET-MAD, 5 runs (36 to 38 atoms): 115 to 312 s each on 16 vCPUs (AMD EPYC, Intel Xeon).", "a film's r²SCAN+rVV10 relaxation in VASP, with steps from PET-MAD, 2 runs (36 to 38 atoms): 891 to 930 s each on 16 vCPUs (AMD EPYC).", "relaxations with the learned potential PET-MAD (38 atoms): 61 s on 8 vCPUs (AMD EPYC).", "a film's single points in VASP, in r²SCAN+rVV10, r²SCAN, PBEsol and the LDA, with Bader's charges by critic2, 2 runs (36 to 38 atoms): 1,012 to 1,109 s each on 16 vCPUs (AMD EPYC).", "a film's single point in VASP, as a triplet, with no result: 9,567 s on 16 vCPUs (AMD EPYC).", "a film's one-shot HSE06 single point in VASP, after one in r²SCAN+rVV10, 2 runs (36 to 38 atoms): 437 to 461 s each on 16 vCPUs (AMD EPYC).", "a film's HSE06 single point in VASP, after one in r²SCAN+rVV10, 2 runs (36 to 38 atoms): 2,845 to 3,594 s each on 32 vCPUs (AMD EPYC).", "a crystal's single points in VASP, in r²SCAN+rVV10, r²SCAN, PBEsol and the LDA, with Bader's charges by critic2, 3 runs (6 atoms): 137 to 302 s each on 8 vCPUs (AMD EPYC).", "a crystal's one-shot HSE06 single point in VASP, after one in r²SCAN+rVV10, 3 runs (6 atoms): 66 to 351 s each on 8 vCPUs (AMD EPYC, Intel Xeon).", "a crystal's HSE06 single point in VASP, after one in r²SCAN+rVV10, 2 runs (6 atoms): 801 to 1,172 s each on 16 vCPUs (AMD EPYC).", "a crystal's HSE06 single point in VASP, after one in r²SCAN+rVV10 (6 atoms): 2,179 s on 32 vCPUs (AMD EPYC).", "a molecule's r²SCAN+rVV10 relaxation in VASP, with steps from PET-MAD, and its single points in the other functionals (2 atoms): 832 s on 16 vCPUs (AMD EPYC)."]}